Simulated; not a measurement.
{"formula": "CaAgP", "space_group": "P2_1/m", "property": "orbital make-up of the electronic states", "method": {"name": "r²SCAN, with Löwdin's projections of the states", "program": "our DFT code", "known_error": "In our tests on 61 crystals, our DFT code and VASP agreed within 0.05 eV on a centre and 1 point on a share nine times in ten, but another choice of orbitals often changes a share by 10 to 60% of itself, and typically moves a centre by 0.1 eV, or by 0.3 for an early metal's d and 0.7 for a metal's p."}, "notes": ["Our DFT code projects the states on free atoms' orbitals, made orthogonal by Löwdin's method, and our own script averages over energy, so counts and shares are approximate.", "A shell's centre is the mean energy of the middle 80% of its filled states, over all its element's atoms, and its marks are the means around their 10% and 90% points. Its count includes its share of the bonds, so a formally empty shell has one too.", "Energies are from the valence-band top, and states are counted down to −12 eV, or −17 for P 3p. A shell may have gaps between its marks, so its centre is a mean and needn't be a level. Weight in a distant band can pull a mark far out, and the centre too.", "The shares of the highest filled and the lowest empty state are means over any states that are degenerate with them. Those within 0.3 eV can differ, since a flatter band nearby can outweigh that state.", "The empty d shell of Ca is projected on for the shares, and not for the counts.", "The d shell of Ca is wide enough to take in part of the neighbours' states, so its weight in the filled states can be too high."], "caution": "Some of these results are doubtful; see the notes after them.", "values": {"filled_shells": {"Ag 4d": {"electrons_per_atom": 9.9, "centre_eV": -5.27, "lower_mark_eV": -6.0, "upper_mark_eV": -3.8}, "P 3p": {"electrons_per_atom": 4.7, "centre_eV": -2.93, "lower_mark_eV": -5.8, "upper_mark_eV": -1.3}}, "shares_within_0.3_eV_of_the_valence_band_top_percent": {"P 3p": 71, "Ag 4d": 16, "Ca 3d": 10, "the rest": 4}, "shares_within_0.3_eV_of_the_conduction_band_bottom_percent": {"Ca 3d": 17, "P 3p": 14, "Ag 4d": 1, "the rest": 68}, "shares_of_the_highest_filled_state_percent": {"P 3p": 77, "Ag 4d": 17, "Ca 3d": 5, "the rest": 1}, "shares_of_the_lowest_empty_state_percent": {"Ca 3d": 9, "P 3p": 8, "Ag 4d": 1, "the rest": 82}}, "structure": {"cell": {"a": 7.084, "b": 4.185, "c": 12.104, "beta": 90.23}, "sites": [["Ca", "2e", 0.0321, 0.25, 0.1222], ["Ca", "2e", 0.1591, 0.25, 0.4183], ["Ca", "2e", 0.5336, 0.25, 0.2084], ["Ag", "2e", 0.1351, 0.25, 0.7071], ["Ag", "2e", 0.5041, 0.25, 0.5882], ["Ag", "2e", 0.6412, 0.25, 0.9583], ["P", "2e", 0.253, 0.25, 0.919], ["P", "2e", 0.7509, 0.25, 0.4134], ["P", "2e", 0.7593, 0.25, 0.7497]], "relaxed_in": "r²SCAN", "starting_structure": "a calculated one from the Alexandria database"}, "ground_state": {"method": "r²SCAN", "program": "our DFT code", "energy_above_hull_meV_per_atom": 7, "magnetic_order": "none"}, "notes_on_the_results": {"notes": ["The rest of the states lies in shells that aren't named, such as most elements' outer s, or in no orbital, as between the atoms. At the conduction-band bottom it is so large that the named shells are a poor description. Most metals' empty p shells aren't projected on, so their neighbours' counts and shares take in part of that weight.", "The remaining notes are on the crystal's structure and ground state.", "The crystal lies 7 meV per atom above another structure of this formula, a measured one (COD 7209300) in space group P-62m.", "In r²SCAN, a gap as narrow as this crystal's is often half the real one, or less."]}, "run_times": {"this_property": ["Our DFT code, r²SCAN single point with density of states, 2 runs (18 atoms, 84 k-points, 520-point k-mesh for the density of states): 47 to 48 s each on 16 vCPUs (AMD EPYC).", "Of these, the runs added for the analysis of the shells (methods run: r²SCAN) used 13 vCPU-minutes.", "Of these, the runs added for the analysis of the band edges (methods run: r²SCAN) used 13 vCPU-minutes.", "A calculation may also rest on runs that weren't added for it."]}}